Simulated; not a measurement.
{"formula": "Ba2Rh5Ge4", "space_group": "Fmmm", "property": "electric field gradients and quadrupole couplings", "method": {"name": "r²SCAN", "program": "dft", "known_error": "In our tests on 74 crystals, 83 quadrupole couplings of various elements lay typically 10% from the measured ones, and within 25% four times in five, though small ones can be far off."}, "notes": ["The gradients are for atoms at rest. Vzz is the tensor's principal value of largest size. A coupling is the size of eQVzz/h, for the isotope's tabulated quadrupole moment Q (Stone, IAEA, INDC(NDS)-0833, 2021). A site's number counts its element's sites in the structure's order."], "caution": "Some of these results are doubtful; see the notes after them.", "structure": {"cell": {"a": 5.882, "b": 10.523, "c": 14.124}, "sites": [["Ba", "8i", 0, 0, 0.3685], ["Rh", "4a", 0, 0, 0], ["Rh", "8e", 0.25, 0.25, 0], ["Rh", "8f", 0.25, 0.25, 0.25], ["Ge", "16m", 0, 0.1646, 0.1272]], "relaxed_in": "r²SCAN", "starting_structure": "a calculated one from the Alexandria database"}, "values": {"sites": {"Ba": {"Vzz_1e21_V_per_m2": 13.0, "asymmetry": 0.86, "Vzz_axis": "along c (towards a neighbouring Ba)", "isotope": "137Ba", "quadrupole_coupling_size_MHz": 74.4, "highest_NQR_line_MHz": 41.5}, "Rh1": {"Vzz_1e21_V_per_m2": 1.35, "asymmetry": 0.4}, "Rh2": {"Vzz_1e21_V_per_m2": -3.79, "asymmetry": 0.5}, "Rh3": {"Vzz_1e21_V_per_m2": -3.28, "asymmetry": 0.62}, "Ge": {"Vzz_1e21_V_per_m2": -8.73, "asymmetry": 0.55, "isotope": "73Ge", "quadrupole_coupling_size_MHz": 41.4, "highest_NQR_line_MHz": 6.72}}}, "ground_state": {"method": "r²SCAN", "program": "dft", "energy_above_hull_meV_per_atom": 44, "magnetic_order": "none"}, "notes_on_the_results": {"notes": ["At Rh1, Rh2, Rh3 and Ge, a coarser mesh of k-points may change the gradient by up to a quarter, or by 0.04 × 10²¹ V/m² where it is small.", "Where the asymmetry is near 1, Vzz's sign and axis say little."]}, "run_times": {"this_property": ["r²SCAN single point with electric field gradients, 2 runs (11 atoms): 13 s (480 k-points) and 21 s (864 k-points) on 16 vCPUs (AMD EPYC)."]}}